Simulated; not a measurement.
{"formula": "Cs2NaFeCl6", "space_group": "Fm-3m", "property": "the optical frequencies, with the atoms that move in each", "method": {"name": "lattice dynamics at Γ, starting from the crystal as relaxed in r²SCANh", "program": "our DFT code", "as_run": ["Our DFT code calculated the vibrations at Γ from displacements in r²SCANh, for the relaxed crystal, in its magnetic order and averaged over that order's domains. The force constants come from a coarser k-mesh than usual, on which soft polar vibrations come out too soft."], "in_general": "The harmonic frequencies at the zone centre of the primitive cell are calculated in the ground state's own method and magnetic order, for a metal or an insulator. They leave out the longitudinal shift, anharmonicity and the rest of the zone, so they can't show that a crystal is stable. Against 15 or more crystals' measurements, r²SCAN's and HSE06's highest frequency was typically 2 or 3% off, more if soft. Our DFT code gives the force constants, or VASP the forces on displaced atoms, from which our own scripts take them. The scripts impose the crystal's symmetry and the acoustic sum rule, and find the modes."}, "notes": ["Our DFT code calculated the vibrations at Γ from displacements in r²SCANh, for the relaxed crystal, in its magnetic order and averaged over that order's domains. The force constants come from a coarser k-mesh than usual, on which soft polar vibrations come out too soft."], "caution": "Some of these results are doubtful; see the notes after them.", "structure": {"cell": {"a": 10.357}, "sites": [["Cs", "8c", 0.25, 0.25, 0.25], ["Na", "4a", 0, 0, 0], ["Fe", "4b", 0.5, 0.5, 0.5], ["Cl", "24e", 0.2685, 0, 0]], "relaxed_in": "r²SCANh", "starting_structure": "a measured one from the Crystallography Open Database"}, "values": {"lowest_optical_vibration_at_Γ_in_cm⁻¹": null, "highest_vibration_at_Γ_without_the_longitudinal_shift_in_cm⁻¹": null}, "notes_on_the_results": {"notes": ["This tool's values are printed only as calculated, and are too unsure to count as results. It has a soft vibration that may be polar, which may need a finer k-mesh than is used for a cell of this size.", "Optical vibrations at Γ in cm⁻¹, each with the element that has the largest share of its kinetic energy: 53 (×3, 99% Cs), 58 (×3, 100% Cl), 69 (×3, 52% Cs), 111 (×3, 100% Cl), 131 (×3, 58% Na), 161 (×3, 99% Cl), 176 (×2, 100% Cl), 191 (×3, 37% Cl), 251 (×3, 59% Cl), 292 (100% Cl). In a polar crystal these are the transverse frequencies.", "Each element's frequency in cm⁻¹, if one of its atoms moved in every primitive cell, all in step, with the other atoms held, as a root mean square over sites and directions: Cs 53, Na 149, Fe 196 and Cl 158. The root mean square of all the frequencies at Γ, with the three acoustic ones as zero, is 147 cm⁻¹."]}, "run_times": {"this_calculation": ["Our DFT code, r²SCANh finite-difference Γ-point phonons with their ground state (20 atoms, 8 k-points, spin-polarised): 65 min on 32 vCPUs (Intel Xeon)."]}}